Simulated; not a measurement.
{"formula": "RbBiNiBr6", "space_group": "P312", "property": "relaxed structure and formation energy", "method": {"name": "r²SCAN+U+rVV10 (U = 2.4 eV on Ni)", "program": "dft", "known_error": "On oxides and halides with a U in our tests, it missed measured formation enthalpies by 0.03 eV per atom and volumes by 2% on average. Its competing phases and elements may have used any of our builds. Put on one zero, their energies agreed within 0.13 meV per atom in nine of ten, but about one magnetic run in fifty ended in another state."}, "notes": ["A learned potential took the relaxation's first steps, and DFT finished it. No distortion of lower symmetry was looked for, except any that an order of spins or orbitals brings, so the crystal may be unstable against one.", "The values with spin–orbit coupling rest on a further run, with no atom moved and the spins started along c. All the others leave it out. In our tests on four compounds of Pb, formation energies lay 0.12 eV per atom below measured enthalpies on average without the coupling, and 0.03 below with it.", "The hull is built from a list of measured and predicted phases of these elements, in the same method. Most of those were relaxed by a learned potential and then loosely by DFT, which in a few left the potential's cell as it was.", "The energies of the metals with a U, and of O₂, F₂ and Cl₂, each have a shift that is fitted to measured formation enthalpies.", "Our list of phases has no other structure of this formula, so none was compared.", "In our tests on five chlorides and bromides, the gap in r²SCAN with a U was up to 1.5 eV too narrow.", "With spin–orbit coupling a gap in r²SCAN+U+rVV10 is usually too narrow, so it needn't be nearer the real one than the gap without.", "r²SCAN+U+rVV10 can choose the wrong magnetic order, or give one to a crystal that really has none."], "caution": "Some of these results are doubtful; see the notes after them.", "values": {"formation_energy_eV_per_atom": -1.004, "energy_above_hull_meV_per_atom": 50, "band_gap_eV": 2.67, "gap_is_direct": false, "least_direct_gap_eV": 2.7, "density_g_per_cm3": 4.37, "volume_Å3_per_atom": 35.16, "magnetic_order": "ferromagnetic", "kind_of_order_is_decided_in_this_method": false, "net_moment_μB_per_formula_unit": 2.0, "formation_energy_with_spin_orbit_eV_per_atom": -0.96, "band_gap_with_spin_orbit_eV": 2.48, "dimensions_of_bonding": 3, "is_polar": false, "nearest_neighbours_Å": {"Ni–Br": 2.58, "Bi–Br": 2.86, "Rb–Br": 3.36}, "neighbours": {"Rb": "6 Br at 3.36 Å [RbBr₆ octahedron, angles 84 to 101°]", "Bi": "6 Br at 2.86 Å [BiBr₆ octahedron, angles 78 to 96°]", "Ni": "6 Br at 2.58 Å [NiBr₆ octahedron, angles 88 to 96°]", "Br": "1 Ni at 2.58 Å, 1 Bi at 2.86 Å (Ni–Br–Bi 97°) and 1 Rb at 3.36 Å"}, "lowest_mixture_of_other_formulas": [{"formula": "Rb3Bi2Br9", "space_group": "P2_1/c", "share_of_atoms": 0.518, "formation_energy_eV_per_atom": -1.372, "structure_is_from": "the Materials Project"}, {"formula": "NiBr2", "space_group": "R-3m", "share_of_atoms": 0.333, "formation_energy_eV_per_atom": -0.666, "structure_is_from": "the Materials Project"}, {"formula": "BiBr3", "space_group": "C2/m", "share_of_atoms": 0.148, "formation_energy_eV_per_atom": -0.814, "structure_is_from": "the Materials Project"}], "energy_above_that_mixture_meV_per_atom": 50}, "structure": {"cell": {"a": 7.04, "c": 7.373}, "sites": [["Rb", "1a", 0, 0, 0], ["Bi", "1d", "1/3", "2/3", 0.5], ["Ni", "1f", "2/3", "1/3", 0.5], ["Br", "6l", 0.3826, 0.0312, 0.7093]], "relaxed_in": "r²SCAN+U+rVV10 (U = 2.4 eV on Ni)", "before_relaxation": {"source": "a calculated one from the Alexandria database", "space_group": "P312", "cell": {"a": 7.147, "c": 7.674}, "sites": [["Rb", "1a", 0, 0, 0], ["Bi", "1d", "1/3", "2/3", 0.5], ["Ni", "1f", "2/3", "1/3", 0.5], ["Br", "6l", 0.3873, 0.0329, 0.7006]]}}, "notes_on_the_results": {"notes": ["Another state ties with parallel spins, which are shown by convention.", "Through its 6 Br, Bi shares edges with 3 Ni. Through its 6 Br, Ni shares edges with 3 Bi. That count leaves out Rb.", "The formation energy is relative to bcc Rb, rhombohedral Bi, Ni's fitted energy and solid Br₂.", "The magnetic order is undecided, since the lowest states are too close to rank with confidence. The spins lie 7.0 Å or more apart and hardly couple, so they would be paramagnetic at all but the lowest temperatures.", "Occupations of the d shells' natural orbitals, out of 1 for each spin, with U = 2.4 eV on Ni: Ni, majority 1.00 × 5 and minority 1.00 × 3, 0.18 × 2.", "The band gap is indirect, from a point near k = (0.16, 0.16, 0.46) to L. Both edges of the gap belong to the minority spin. The least direct gap within one spin lies at a point near k = (0.19, 0.19, 0.49). Here k is in the reciprocal axes of the conventional cell."]}, "run_times": {"relaxation_and_ground_state": ["The learned potential PET-OMat, first guess at the structure, which DFT may not use (9 atoms): 6 s on 4 vCPUs (AMD EPYC).", "r²SCAN+U+rVV10 single point, 7 runs: from 10 s (9 atoms, 3×3×3 k-mesh, light settings) to 37 s (18 atoms, 12 k-points, spin-polarised, light settings) on 4 vCPUs (Intel Xeon), summing to 2.7 min.", "r²SCAN+U+rVV10 relaxation, 4 runs (spin-polarised): from 6 s (9 atoms, 180 k-points, 2 steps) to 28 s (9 atoms, 48 k-points, 8 steps) on 16 vCPUs, summing to 71 s.", "r²SCAN+U+rVV10 single point with band energies, 3 runs (9 atoms, 180 k-points, spin-polarised): from 16 s (bands at 17 k-points) to 19 s (bands at 11 k-points) on 16 vCPUs (Intel Xeon), summing to 54 s.", "r²SCAN+U+rVV10 single point with band energies (9 atoms, 3×3×3 k-mesh, bands at 15 k-points, spin-polarised): 33 s on 4 vCPUs (Intel Xeon).", "r²SCAN+U+rVV10+SOC single point with band energies, 2 runs (9 atoms, 3×3×3 k-mesh): 7 s (bands at 15 k-points) and 18 s (with a search for the band edges over many further k-points) on 16 vCPUs.", "Together these used 53 vCPU-minutes."]}}